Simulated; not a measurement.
{"formula": "HfCo2Pd", "space_group": "P4/mmm", "property": "magnetocrystalline anisotropy and orbital moments", "method": {"name": "r²SCAN with spin–orbit coupling, in the projected form, by second variation, summed by tetrahedra, without the spins' canting", "program": "dft", "known_error": "On 20 ferromagnetic metals in our tests, given their measured structures and orders, it had the measured easy direction for 16 and the anisotropy constant within a factor of two for 10, but another order can reverse its sign. r²SCAN has no unique form for spins that can tilt. On 60 random magnets with small cells, in the DFT code but with smearing, older PAW data and coarser k-meshes, the spin–orbit part in its multicollinear form, which we trust less, differed from the projected form's by a median of 21%, and had the other sign for 6."}, "notes": ["The anisotropy field is 2K/M, the magnetic hardness is √(K/μ₀M²), and the bound on the energy product is for a coercivity as large as that field.", "With so heavy an element, second variation can be a third off a self-consistent result.", "The anisotropy is for 0 K, and includes the dipolar energy. We haven't tested the orbital moments against measurements.", "The remaining notes are on the crystal's structure and ground state.", "r²SCAN puts the magnetic metals Cr, Fe and Co too low in energy beside many of their compounds, so one that has been made can seem unstable, most of all where that element is among its competing phases.", "r²SCAN can give a metal moments that are too large, or that the real one lacks, and can choose the wrong order."], "structure": {"cell": {"a": 3.799, "c": 3.871}, "sites": [["Hf", "1a", 0, 0, 0], ["Co", "2e", 0, 0.5, 0.5], ["Pd", "1c", 0.5, 0.5, 0]], "relaxed_in": "r²SCAN", "starting_structure": "a calculated one from the Alexandria database"}, "values": {"anisotropy_constant_MJ_per_m3": 4.22, "anisotropy_energy_meV_per_magnetic_atom": 0.74, "easy_axis": "c", "direction_is_clear_of_the_k_point_error": true, "anisotropy_field_T": 28, "magnetic_hardness_parameter": 6.06, "bound_on_the_energy_product_kJ_per_m3": 29, "spin_magnetisation_T": 0.38, "orbital_moments_μB": {"spins along c": {"Hf": -0.015, "Co": 0.067, "Pd": 0.007}, "spins along a": {"Hf": -0.023, "Co": 0.065, "Pd": 0.004}}}, "ground_state": {"method": "r²SCAN", "program": "dft", "energy_above_hull_meV_per_atom": 144, "magnetic_order": "ferromagnetic"}, "notes_on_the_results": {"notes": ["Spin–orbit coupling is added to the collinear state by second variation. In r²SCAN the spin moments within atomic spheres are Hf −0.28, Co 1.34, Pd −0.06 μB.", "The easy axis is c. Spins at right angles to it, along a, cost 0.74 meV per magnetic atom more, so K = 4.22 MJ/m³, to within about 0.18 from the k-points and how they are summed.", "In meV per magnetic atom, the energy along a less that along c is made of +0.76 from spin–orbit coupling in second variation with smearing, −0.01 from removing the smearing and −0.02 from the dipolar fields between the atoms (without a sample's shape). Half the change in each element's spin–orbit energy is Hf +0.26, Co +0.11, Pd +0.26. That splits what two elements cause together equally between them, and would add up to the first part if second order were exact.", "Orbital moments are means over a site's atoms, projected on orthogonalised (Löwdin) atomic orbitals, in second variation, and positive where parallel to the atom's spin.", "The dipolar part is summed over the spin density of the run without spin–orbit coupling. It leaves out each atom's field on itself, taking an atom to be all the points that lie nearest to it.", "In its projected form, r²SCAN sees the spin density only along the direction that is being tested, so a tilt of the spins away from that direction has no exchange field. Symmetry lets the spins cant when they lie along some of these directions. The projected form leaves out the energy of that canting, which can exceed the whole anisotropy, and reverse its sign.", "The finest k-mesh has 5,488 points. The directions' energies are summed on it by tetrahedra, which have no smearing but converge more slowly with the k-mesh. The density, the spin and orbital moments and the elements' shares have a Gaussian smearing of 0.1 eV. The PAW data and the cutoff, of 561 eV, are the defaults of the DFT code."]}, "run_times": {"this_property": ["r²SCAN single point (4 atoms, 686 k-points, spin-polarised): 17 s on 4 vCPUs (Intel Xeon).", "NumPy and SciPy, dipolar sum over the spin density: 2 s on 4 vCPUs (Intel Xeon).", "r²SCAN single point with force-theorem magnetic anisotropy, continued from the converged state (4 atoms, 686 k-points, 5,488-point k-mesh for the non-self-consistent bands, spin-polarised): 2.0 min on 4 vCPUs (Intel Xeon).", "Together these used 9.1 vCPU-minutes."]}}